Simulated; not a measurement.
{"formula": "BaMo4O8(PO4)2", "space_group": "I-42m", "property": "point defect", "of": {"defect": "Pr on Ba's site"}, "method": {"name": "HSE06 supercell at one k-point, with the atoms held where r²SCAN left them after a search in PBEsol, and corrected for its size, with the 4f electrons of Pr held in the core, as many as Pr³⁺ has", "program": "VASP 6.6.1, with our DFT code for the band gap and the permittivities, and pydefect 0.10.1 for the correction", "known_error": "This sort of defect wasn't checked systematically, but donors' levels deeper than 0.1 eV were 0.3 eV from measured ones on average, and anion vacancies' 0.5 eV; any level at which the 4f shell of Pr gains or loses an electron is missing, and so is any charge that needs one."}, "notes": ["Charges from +1 to −3 were calculated, in a supercell of 92 atoms whose images lie 10.6 Å apart. There, at one mean-value k-point, away from Γ, VASP relaxed 19 defect structures with PBEsol, and then, with r²SCAN, the best at each charge that the defect held. A relaxation stops, often at its first step in the second functional, once it is predicted to gain under 4 meV more in the first or 8 meV in the second, and that gain is counted. One that runs out of steps may have up to 50 meV left. The size correction (after Kumagai and Oba) uses a static permittivity of 7.6 to 9.0 by axis.", "The 4f electrons of Pr are held in the core, so any band edge, level or trapping that they would bring is left out.", "Only the nearest neighbours are listed, so longer bonds may be left out.", "The remaining notes are on the crystal's structure and ground state.", "The gap in r²SCAN is typically 20 to 30% too narrow, by our tests."], "caution": "Some of these results are doubtful; see the notes after them.", "values": {"host_band_gap_eV": 3.21, "stable_charges": [1, 0, -1], "further_charges_may_be_stable": true, "transition_levels": [{"charges": "+1/0", "above_valence_band_eV": 2.16, "below_conduction_band_eV": 1.05}, {"charges": "0/-1", "above_valence_band_eV": 2.84, "below_conduction_band_eV": 0.37}]}, "structure": {"cell": {"a": 7.475, "c": 11.254}, "sites": [["Ba", "2a", 0, 0, 0], ["Mo", "8i", 0.1219, 0.1219, 0.3697], ["P", "4c", 0, 0.5, 0], ["O", "8i", 0.1291, 0.1291, 0.5865], ["O", "8i", 0.1411, 0.1411, 0.2211], ["O", "16j", 0.1144, 0.3744, 0.9222]], "relaxed_in": "r²SCAN", "starting_structure": "a measured one from the Crystallography Open Database"}, "ground_state": {"method": "r²SCAN", "program": "our DFT code", "energy_above_hull_meV_per_atom": 0, "magnetic_order": "none"}, "notes_on_the_results": {"notes": ["VASP then ran HSE06 on three of the defect's structures and on the perfect cell, with the atoms held. Those are the states that were stable in r²SCAN or might become so, and the hybrid hasn't tested any other charge. The valence-band top is the perfect cell's highest level, moved by r²SCAN's step from its k-point to the true top, and the gap of 3.2 eV is HSE06's by our DFT code.", "As the Fermi level rises through the gap, the defect's charge goes from +1 to 0, then −1. (+1/0) lies 2.16 eV above the valence-band top and 1.05 eV below the conduction-band bottom. (0/−1) lies 2.84 eV above the valence-band top and 0.37 eV below the conduction-band bottom.", "Counting from the valence-band top, the study from r²SCAN's energies, in the same gap, has (+1/0) at 1.76 eV. That study's energy at a charge of 0 isn't plain r²SCAN's, whose self-interaction tends to spread a carrier. The trapped electron's energy is taken from its orbital, as calculated in the same structure without that carrier.", "At a charge of +1, it has 7 O at 2.52 to 2.77 Å, where Ba had 12 O at 2.90 to 3.05 Å (of which 5 O are now 3.33 to 3.50 Å away), and lies 0.6 Å off the site. At a charge of 0, with one unpaired electron and 74% of the atoms' spin on one Mo, it has 8 O at 2.23 to 3.16 Å, where Ba had 12 O at 2.90 to 3.05 Å (of which 4 O are now 3.33 to 3.63 Å away), and lies 0.6 Å off the site. At a charge of −1, it has 8 O at 2.25 to 3.21 Å, where Ba had 12 O at 2.90 to 3.05 Å (of which 4 O are now 3.40 to 3.76 Å away), and lies 0.7 Å off the site.", "At a charge of 0, HSE06 leaves a force of 1.8 eV/Å, net of any in the perfect cell, on an atom, so that state might gain up to some tenths of an eV by relaxing. With self-interaction taken out, the study in r²SCAN traps an electron 1.45 eV from the conduction-band bottom, at a charge of 0. Methods can differ by half an eV or more on such a carrier, even on one structure.", "No starting structure put a second electron into the first one's distortion, so a state with two may lie lower than any here, which would deepen its level or add one.", "In the study in r²SCAN, the last electron at a charge of −1 is bound hardly more deeply, if at all, than one that traps itself in the perfect crystal, which gains 0.57 eV with its self-interaction avoided. So it may belong or pass to the host, and that charge may not be stable. In such a compound of Mo, HSE06's gap may be too wide as well as too narrow, and the levels' depths err with it."]}, "run_times": {"this_property": ["Our DFT code, r²SCAN single point (23 atoms, 3×3×3 k-mesh): 10 s on 4 vCPUs (AMD EPYC).", "Our DFT code, HSE06 single point with band energies (23 atoms, 3×3×3 k-mesh, bands at 5 k-points): 2.1 min on 16 vCPUs (AMD EPYC).", "Our DFT code, r²SCAN single point with band energies (23 atoms, 75 k-points, bands at 4 k-points): 17 s on 4 vCPUs (AMD EPYC).", "Our DFT code, r²SCAN DFPT Γ-point phonons, permittivity and Born charges with their ground state (23 atoms, 75 k-points, further k-points of its own for the field's response): 71 s on 16 vCPUs (AMD EPYC).", "pydefect, finite-size charge corrections, 33 runs: 2 to 6 s each on 4 vCPUs (AMD EPYC), summing to 1.8 min.", "Its runs, timed or not, include those on the perfect crystal, and the semilocal search for the defect's structures."]}}